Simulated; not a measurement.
{"formula": "Ca2TiNbO6", "space_group": "P2_1/m", "property": "magnetic ground state among collinear orders", "method": {"name": "r²SCAN", "program": "dft", "known_error": "On oxides and halides that come out as metals without a U in our tests, it told rightly whether a magnet has a net moment or is an antiferromagnet in 25 of 44, and gave moments to 32 of 38 that have no magnetic order. Its competing phases and elements may have used any of our builds. Put on one zero, their energies agreed within 0.13 meV per atom in nine of ten, but about one magnetic run in fifty ended in another state."}, "caution": "Some of these results are doubtful; see the notes after them.", "values": {"magnetic_order": "none", "kind_of_order_is_decided_in_this_method": true, "net_moment_μB_per_formula_unit": 0.0, "list_of_orders": [{"order": "parallel spins (0.2 μB on Ti)", "energy_meV_per_magnetic_atom": -1.8}, {"order": "no moments", "energy_meV_per_magnetic_atom": 0}]}, "structure": {"cell": {"a": 5.43, "b": 7.772, "c": 5.55, "beta": 90.06}, "sites": [["Ca", "2e", 0.0097, 0.25, 0.4465], ["Ca", "2e", 0.4925, 0.25, 0.9587], ["Ti", "2a", 0, 0, 0], ["Nb", "2d", 0.5, 0, 0.5], ["O", "2e", 0.5828, 0.25, 0.523], ["O", "2e", 0.9203, 0.25, 0.0224], ["O", "4f", 0.2028, 0.0418, 0.7066], ["O", "4f", 0.295, 0.0429, 0.2054]], "relaxed_in": "r²SCAN", "starting_structure": "a calculated one from the Open Quantum Materials Database"}, "ground_state": {"method": "r²SCAN", "program": "dft", "energy_above_hull_meV_per_atom": 18}, "notes_on_the_results": {"notes": ["By their coarse meshes of k-points, the list's energies can be several meV off.", "In r²SCAN+U the crystal comes out antiferromagnetic instead.", "This is the lowest state found from eight collinear starts. The list's distances and energies, per Ti or Nb atom, are from rougher runs with fewer k-points, on the structure relaxed from parallel spins. With the full k-points, and relaxed only where that promised a gain, the lowest of them loses its moments."]}}